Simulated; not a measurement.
{"formula": "MgAg9Zn2", "space_group": "P4/mmm", "property": "orbital make-up of the electronic states", "method": {"name": "r²SCAN, with Löwdin's projections of the states", "program": "our DFT code", "known_error": "In our tests on 61 crystals, our DFT code and VASP agreed within 0.05 eV on a centre and 1 point on a share nine times in ten, but another choice of orbitals often changes a share by 10 to 60% of itself, and typically moves a centre by 0.1 eV, or by 0.3 for an early metal's d and 0.7 for a metal's p."}, "notes": ["Our DFT code projects the states on free atoms' orbitals, made orthogonal by Löwdin's method, and our own script averages over energy, so counts and shares are approximate.", "A shell's centre is the mean energy of the middle 80% of its filled states, over all its element's atoms, and its marks are the means around their 10% and 90% points. Its count includes its share of the bonds, so a formally empty shell has one too.", "In our tests against measurement (in arXiv:1505.05245 and arXiv:2007.11150), r²SCAN put the d states of Zn and Cd 1.6 to 3.2 eV too high.", "Energies are from the Fermi level, and states are counted down to −12 eV, or −17 for Zn 3d. A shell may have gaps between its marks, so its centre is a mean and needn't be a level. Weight in a distant band can pull a mark far out, and the centre too.", "Densities of states are of both spins, and are converged to about 5%, except beside narrow peaks and in dips. Those at the Fermi level are averaged over about 0.1 eV, so beside a steep edge they take in its tail."], "caution": "Some of these results are doubtful; see the notes after them.", "structure": {"cell": {"a": 4.071, "c": 12.177}, "sites": [["Mg", "1a", 0, 0, 0], ["Ag", "1c", 0.5, 0.5, 0], ["Ag", "2e", 0, 0.5, 0.5], ["Ag", "2h", 0.5, 0.5, 0.3363], ["Ag", "4i", 0, 0.5, 0.1717], ["Zn", "2g", 0, 0, 0.3359]], "relaxed_in": "r²SCAN", "starting_structure": "a calculated one from the Alexandria database"}, "values": {"filled_shells": {"Ag 4d": {"electrons_per_atom": 9.9, "centre_eV": -5.06, "lower_mark_eV": -6.3, "upper_mark_eV": -3.8}, "Zn 3d": {"electrons_per_atom": 10.0, "centre_eV": -7.7, "lower_mark_eV": -7.8, "upper_mark_eV": -7.1}}, "states_at_the_fermi_level_per_eV_per_atom": 0.28, "mean_states_per_eV_per_atom_in_ranges_from_the_fermi_level": {"−1.5 to 0 eV": 0.25, "−0.3 to 0 eV": 0.3, "0 to 0.3 eV": 0.29, "0 to 1.5 eV": 0.26}, "shares_at_the_fermi_level_percent": {"Ag 4d": 11, "the rest": 88}, "states_at_the_fermi_level_per_eV_per_atom_of_its_element": {"Ag 4d": 0.042, "Zn 3d": 0.004}}, "ground_state": {"method": "r²SCAN", "program": "our DFT code", "energy_above_hull_meV_per_atom": 12, "magnetic_order": "none"}, "notes_on_the_results": {"notes": ["Within 1.5 eV of the Fermi level the density of states, per eV and atom and averaged over about 0.1 eV, is highest (0.30) at −0.05 eV. Within 1.5 eV of the Fermi level it is lowest (0.16) at −1.25 eV.", "The rest of the states lies in shells that aren't named, such as most elements' outer s, or in no orbital, as between the atoms. At the Fermi level it is so large that the named shells are a poor description. Most metals' empty p shells aren't projected on, so their neighbours' counts and shares take in part of that weight."]}, "run_times": {"this_property": ["Our DFT code, r²SCAN single point with density of states (12 atoms, 243 k-points, 1,536-point k-mesh for the density of states): 13 s on 16 vCPUs (AMD EPYC)."]}}